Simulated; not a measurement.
{"formula": "Hf4GaC2As", "space_group": "P-6m2", "property": "Bader charges", "method": {"name": "r²SCAN, with Bader's analysis of the density", "program": "our DFT code", "known_error": "In our tests on over 100 crystals, our DFT code's and VASP's mean charges of an element differed by 0.01 e in the median, and by about 0.3 e at most, in perchlorates, where our DFT code's match a calculation with all the electrons."}, "notes": ["Sites are numbered by element in the order of the structure's list, and are given only where an element's atoms differ by 0.05 e or more.", "A Bader charge is not an oxidation state: in a salt it's usually smaller, and in an alloy it also counts how the atoms share the space.", "Our own script averages the atoms' charges, and gives any maximum of the density on a bond between two like atoms of a non-metal or metalloid to those atoms.", "Electrons between the atoms, as in an electride, count as an atom's unless the density has a maximum there.", "The values leave out spin–orbit coupling."], "values": {"mean_charges_e": {"Hf": 1.76, "Ga": -1.13, "C": -2.25, "As": -1.42}, "charges_of_unlike_sites_e": {"Hf1": 1.83, "Hf2": 1.69}, "mean_basin_volumes_Å3": {"Hf": 13.1, "Ga": 24.4, "C": 14.5, "As": 22.3}}, "structure": {"cell": {"a": 3.356, "c": 13.137}, "sites": [["Hf", "2g", 0, 0, 0.355], ["Hf", "2h", "1/3", "2/3", 0.1665], ["Ga", "1a", 0, 0, 0], ["C", "2i", "2/3", "1/3", 0.2604], ["As", "1d", "1/3", "2/3", 0.5]], "relaxed_in": "r²SCAN", "starting_structure": "a calculated one from the Open Quantum Materials Database"}, "ground_state": {"method": "r²SCAN", "program": "our DFT code", "energy_above_hull_meV_per_atom": 47, "magnetic_order": "none"}, "run_times": {"this_property": ["Our DFT code, r²SCAN single point with Bader charges (8 atoms, 900 k-points): 43 s on 4 vCPUs (AMD EPYC)."]}}